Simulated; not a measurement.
{"formula": "(C8H6O4)(C4H4N2)", "space_group": "P-1", "property": "refractive index and optical absorption", "method": {"name": "r²SCAN+rVV10 by independent particles, moved to HSE06's gap, without excitons, local fields, phonons or spin–orbit coupling", "program": "dft", "known_error": "In our tests on three crystals of molecules or rare-gas atoms the refractive index was 6 to 9% too high, partly because their relaxed cells are denser than the measured ones."}, "notes": ["Local fields, which are strong in a molecule or a molecular ion, would lower the index most along its bonds, and can halve the birefringence, though they hardly changed a carbonate's.", "The onsets rest on HSE06's gap, which is too narrow in such crystals, and leave out excitons, which lower a real edge and so take back much of that error, or reverse it. In our two tests, that gap lay 0.3 and 0.4 eV above the measured edge of absorption.", "The remaining notes are on the crystal's structure and ground state.", "In a crystal of molecules, the gap in r²SCAN+rVV10 was typically 35 to 45% narrower than by G₀W₀ in our tests."], "caution": "Some of these results are doubtful; see the notes after them.", "structure": {"cell": {"a": 3.663, "b": 6.224, "c": 11.241, "alpha": 84.39, "beta": 89.61, "gamma": 85.34}, "sites": [["C", "2i", 0.099, 0.2987, 0.474], ["C", "2i", 0.0523, 0.1413, 0.8987], ["C", "2i", 0.1216, 0.7816, 1.0025], ["C", "2i", 0.0952, 0.6634, 0.4226], ["C", "2i", 0.1734, 0.9225, 0.9004], ["C", "2i", 0.3574, 0.8448, 0.7926], ["H", "2i", 0.1857, 0.1368, 0.4519], ["H", "2i", 0.1, 0.2504, 0.8201], ["H", "2i", 0.2202, 0.6128, 1.0045], ["H", "2i", 0.1753, 0.7954, 0.3605], ["H", "2i", 0.4127, 0.4027, 0.2747], ["O", "2i", 0.4099, 0.9651, 0.7023], ["O", "2i", 0.4583, 0.6348, 0.8025], ["N", "2i", 0.193, 0.4618, 0.3971]], "relaxed_in": "r²SCAN+rVV10", "starting_structure": "a measured one from the Crystallography Open Database"}, "values": {"refractive_index_at_long_wavelengths": 1.8, "electronic_permittivity": 3.23, "refractive_index_at_589_nm": 1.85, "refractive_index_at_589_nm_by_polarisation": {"at 27° from a": 1.52, "nearly perpendicular to the ac plane": 1.96, "at 28° from c": 2.03}, "birefringence_at_long_wavelengths": 0.461, "birefringence_at_589_nm": 0.519, "abbe_number": 20, "onset_of_direct_absorption_at_1_per_μm_eV": 4.2, "onset_above_band_gap_eV": 0.38, "onset_of_direct_absorption_at_10_per_μm_eV": 4.46, "direct_absorption_at_589_nm_per_μm": 0, "efficiency_of_an_ideal_solar_cell_0.5_μm_thick_by_direct_absorption_percent": 0.0}, "ground_state": {"method": "r²SCAN+rVV10", "program": "dft", "energy_above_hull_meV_per_atom": 216, "magnetic_order": "none"}, "notes_on_the_results": {"notes": ["Every transition is moved up by 0.83 eV, which makes the least direct gap 3.91 eV, as in HSE06. The band gap in HSE06 is 3.83 eV, and without phonons nothing is absorbed between the two.", "The transition across r²SCAN+rVV10's least direct gap, at Γ, is weak: its Kane energy 2|p|²/m is 0.04 eV, as a mean over polarisations. The first transition at that point whose mean Kane energy is 1 eV or more lies 1.39 eV higher.", "Some polarisation reaches 1 per μm at 3.93 eV, but from 4.01 to 4.18 eV none does, and only at 4.52 eV do they all. The first polarisation lies at 34° from b and the last at 7° from a, 87° apart. In between, the strongest absorption falls back to 0.63 per μm, at 4.14 eV.", "Up to 11 eV, the mean ε₂, smoothed by 0.1 eV, has 7 peaks, of which the lowest in energy and the most prominent are 4.8 at 4.8 eV, 3.0 at 5.7 eV, 3.2 at 6.5 eV and 2.6 at 8.2 eV.", "A weaker band lies below the main absorption, and the onset at 1 per μm may be either's.", "The remaining notes are on the crystal's structure and ground state.", "Its volume ends 8% smaller than in the measured structure from which it began. The calculation leaves out thermal and zero-point expansion.", "Another structure of this formula, a measured one (COD 8000567) in space group P-1 too, made of separate C₆H₅O₂N molecules, lies 5 meV per atom below the crystal."]}, "run_times": {"this_property": ["HSE06 single point with band energies (28 atoms, 24 k-points, bands at 5 k-points): 22 s on 16 vCPUs (Intel Xeon).", "r²SCAN+rVV10 single point with independent-particle optics (28 atoms, 72 k-points, 111 bands, k·p interpolation between the k-points): 14 s on 16 vCPUs (AMD EPYC).", "r²SCAN+rVV10 single point with independent-particle optics (28 atoms, 72 k-points, 1 k-point for the optics, 39 empty bands): 17 s on 16 vCPUs (Intel Xeon).", "Together these used 14 vCPU-minutes."]}}